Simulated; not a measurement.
{"formula": "BaAuZn", "space_group": "C2/m", "property": "Bader charges", "method": {"name": "r²SCAN, with Bader's analysis of the density", "program": "our DFT code", "known_error": "In our tests on over 100 crystals, our DFT code's and VASP's mean charges of an element differed by 0.01 e in the median, and by about 0.3 e at most, in perchlorates, where our DFT code's match a calculation with all the electrons."}, "notes": ["A Bader charge is not an oxidation state: in a salt it's usually smaller, and in an alloy it also counts how the atoms share the space.", "Our own script averages the atoms' charges, and gives any maximum of the density on a bond between two like atoms of a non-metal or metalloid to those atoms.", "Electrons between the atoms, as in an electride, count as an atom's unless the density has a maximum there.", "The values leave out spin–orbit coupling."], "caution": "The crystal's structure or ground state is in some doubt; see the notes after the results.", "structure": {"cell": {"a": 11.78, "b": 4.461, "c": 7.769, "beta": 126.34}, "sites": [["Ba", "4i", 0.0587, 0, 0.2972], ["Au", "4i", 0.3398, 0, 0.2905], ["Zn", "4i", 0.2944, 0, 0.9033]], "relaxed_in": "r²SCAN", "starting_structure": "a guess, made by putting other elements into a known structure and scaling its cell"}, "values": {"mean_charges_e": {"Ba": 1.23, "Au": -1.13, "Zn": -0.1}, "mean_basin_volumes_Å3": {"Ba": 28.6, "Au": 30.9, "Zn": 22.8}}, "ground_state": {"method": "r²SCAN", "program": "our DFT code", "energy_above_hull_meV_per_atom": 43, "magnetic_order": "none"}, "notes_on_the_results": {"notes": ["The remaining notes are on the crystal's structure and ground state.", "The crystal's relaxation moved far from the starting structure.", "Another structure of this formula, one from OQMD in space group P6_3/mmc, lies 42 meV per atom below the crystal."]}, "run_times": {"this_property": ["Our DFT code, r²SCAN single point with Bader charges (6 atoms, 576 k-points): 60 s on 4 vCPUs (Intel Xeon)."]}}